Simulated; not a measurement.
{"formula": "YIrGa5", "space_group": "P4/mmm", "property": "orbital make-up of the electronic states", "method": {"name": "r²SCAN, with Löwdin's projections of the states", "program": "our DFT code", "known_error": "In our tests on 61 crystals, our DFT code and VASP agreed within 0.05 eV on a centre and 1 point on a share nine times in ten, but another choice of orbitals often changes a share by 10 to 60% of itself, and typically moves a centre by 0.1 eV, or by 0.3 for an early metal's d and 0.7 for a metal's p."}, "notes": ["Our DFT code projects the states on free atoms' orbitals, made orthogonal by Löwdin's method, and our own script averages over energy, so counts and shares are approximate.", "A shell's centre is the mean energy of the middle 80% of its filled states, over all its element's atoms, and its marks are the means around their 10% and 90% points. Its count includes its share of the bonds, so a formally empty shell has one too.", "Energies are from the Fermi level, and states are counted down to −12 eV, or −17 for Y 4d, Ga 4s and Ga 4p. A shell may have gaps between its marks, so its centre is a mean and needn't be a level. Weight in a distant band can pull a mark far out, and the centre too.", "Densities of states are of both spins, and are converged to about 5%, except beside narrow peaks and in dips. Those at the Fermi level are averaged over about 0.1 eV, so beside a steep edge they take in its tail.", "The rest of the states lies in shells that aren't named, such as most elements' outer s, or in no orbital, as between the atoms. Most metals' empty p shells aren't projected on, so their neighbours' counts and shares take in part of that weight.", "The d shell of Y is wide enough to take in part of the neighbours' states, so its weight in the filled states and at the Fermi level can be too high.", "These states are calculated without spin–orbit coupling, which would split Ir 5d."], "structure": {"cell": {"a": 4.313, "c": 6.814}, "sites": [["Y", "1a", 0, 0, 0], ["Ir", "1b", 0, 0, 0.5], ["Ga", "1c", 0.5, 0.5, 0], ["Ga", "4i", 0, 0.5, 0.3037]], "relaxed_in": "r²SCAN", "starting_structure": "a calculated one from the Open Quantum Materials Database"}, "values": {"filled_shells": {"Y 4d": {"electrons_per_atom": 2.4, "centre_eV": -3.04, "lower_mark_eV": -7.2, "upper_mark_eV": -0.7}, "Ir 5d": {"electrons_per_atom": 8.1, "centre_eV": -3.47, "lower_mark_eV": -5.8, "upper_mark_eV": -1.5}, "Ga 4s": {"electrons_per_atom": 1.1, "centre_eV": -6.75, "lower_mark_eV": -9.7, "upper_mark_eV": -2.7}, "Ga 4p": {"electrons_per_atom": 2.0, "centre_eV": -3.81, "lower_mark_eV": -8.4, "upper_mark_eV": -0.9}}, "states_at_the_fermi_level_per_eV_per_atom": 0.26, "mean_states_per_eV_per_atom_in_ranges_from_the_fermi_level": {"−1.5 to 0 eV": 0.33, "−0.3 to 0 eV": 0.26, "0 to 0.3 eV": 0.26, "0 to 1.5 eV": 0.33}, "shares_at_the_fermi_level_percent": {"Ga 4p": 52, "Y 4d": 16, "Ir 5d": 16, "Ga 4s": 12, "the rest": 4}, "states_at_the_fermi_level_per_eV_per_atom_of_its_element": {"Y 4d": 0.29, "Ir 5d": 0.28, "Ga 4s": 0.044, "Ga 4p": 0.19}}, "ground_state": {"method": "r²SCAN", "program": "our DFT code", "energy_above_hull_meV_per_atom": 16, "magnetic_order": "none"}, "notes_on_the_results": {"notes": ["Within 1.5 eV of the Fermi level the density of states, per eV and atom and averaged over about 0.1 eV, is highest (0.49) at the lower end of that range. Within 1.5 eV of the Fermi level it is lowest (0.24) at +0.05 eV."]}, "run_times": {"this_property": ["Our DFT code, r²SCAN single point with density of states (7 atoms, 320 k-points, 2,250-point k-mesh for the density of states): 31 s on 4 vCPUs (AMD EPYC)."]}}